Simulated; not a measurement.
{"formula": "Sc4C2TeS", "space_group": "P-6m2", "property": "electric field gradients and quadrupole couplings", "method": {"name": "r²SCAN", "program": "dft", "known_error": "In our tests on 74 crystals, 83 quadrupole couplings of various elements lay typically 10% from the measured ones, and within 25% four times in five, though small ones can be far off."}, "notes": ["The gradients are for atoms at rest. Vzz is the tensor's principal value of largest size. A coupling is the size of eQVzz/h, for the isotope's tabulated quadrupole moment Q (Stone, IAEA, INDC(NDS)-0833, 2021). A site's number counts its element's sites in the structure's order.", "Spin–orbit coupling is left out, which can move the gradients at and beside Te. In our tests it moved some heavy elements' by next to nothing, and Bi's in Bi₂Se₃ by over half."], "caution": "Some of these results are doubtful; see the notes after them.", "structure": {"cell": {"a": 3.501, "c": 12.613}, "sites": [["Sc", "2g", 0, 0, 0.3626], ["Sc", "2h", "1/3", "2/3", 0.1727], ["C", "2i", "2/3", "1/3", 0.2642], ["Te", "1a", 0, 0, 0], ["S", "1d", "1/3", "2/3", 0.5]], "relaxed_in": "r²SCAN", "starting_structure": "a calculated one from the Open Quantum Materials Database"}, "values": {"sites": {"Sc1": {"Vzz_1e21_V_per_m2": -0.03}, "Sc2": {"Vzz_1e21_V_per_m2": 1.48, "asymmetry": 0.0, "Vzz_axis": "along c", "isotope": "45Sc", "quadrupole_coupling_size_MHz": 7.86, "highest_NQR_line_MHz": 1.68}, "C": {"Vzz_1e21_V_per_m2": 0.31, "asymmetry": 0.0}, "Te": {"Vzz_1e21_V_per_m2": 1.95, "asymmetry": 0.0}, "S": {"Vzz_1e21_V_per_m2": 1.43, "asymmetry": 0.0, "isotope": "33S", "quadrupole_coupling_size_MHz": 2.4, "highest_NQR_line_MHz": 1.2}}}, "ground_state": {"method": "r²SCAN", "program": "dft", "energy_above_hull_meV_per_atom": 7, "magnetic_order": "none"}, "notes_on_the_results": {"notes": ["At C, Te and S, a coarser mesh of k-points may change the gradient by up to a quarter, or by 0.04 × 10²¹ V/m² where it is small.", "At Sc1 the asymmetry comes out as 0.00, with Vzz along c, and 45Sc's coupling and highest NQR line as 0.144 and 0.031 MHz. Only Vzz is given as a value, and it shows only that the gradient is near zero, since in a metal so small a one may be mostly the k-mesh's noise."]}, "run_times": {"this_property": ["r²SCAN single point with electric field gradients (8 atoms, 3,703 k-points): 13 s on 16 vCPUs (AMD EPYC).", "r²SCAN single point with electric field gradients (8 atoms, 1,620 k-points): 26 s on 4 vCPUs (AMD EPYC).", "Together these used 5.2 vCPU-minutes."]}}